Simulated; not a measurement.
{"material": "amorphous SiO₂/largely crystalline HfO₂ with an oxide layer of 50% Ta and 50% Y, at 3.6×10¹⁴ cations/cm²", "family": "thinner and thicker dipole layers between amorphous silica and largely crystalline hafnia", "design": {"dopant": "Y", "codopant": "Ta", "share": 50, "cations": 4}, "added_cations_1e14_per_cm2": {"Ta": 1.81, "Y": 1.81}, "method": "Learned potentials made this structure. NEP89 quenched the two films, and PET-MAD relaxed them, and then, with every mass set to 25 u, melted the middle of the stack at 5000 K, held it at 3200 K for 4.5 ps, cooled it to 1400 K in 9 ps and then to 100 K, and relaxed it. r²SCAN at 500 eV (PAW, Γ point, dipole correction) then relaxed it for up to 12 steps, towards 0.12 eV/Å. Atoms tagged 0 stayed where the potentials put them, and those tagged 2 moved as one body. The undoped stacks' and crystalline oxides' values were calculated beforehand in the DFT code, with the same PAW files. A threshold shift is the vacuum step of a blank, which is the same stack with a layer of HfO₂, less this stack's. The blank's layer has as many cations as this one. What HSE06 adds to the blank is taken from a blank with eight. No cell was tested for whether bonds still join the silica to the hafnia.", "check_against_measurements": "At this dose the method failed its check. With La, Al and Y, mean shifts from the blank were 0.165 V off, where predicting no shift gives 0.166, though the three came out in the measured order. From the stack with no layer, which wasn't the check's zero, they were 0.05 V off. The measured values were interpolated or scaled from other doses, and the other elements and quantities are unchecked at this one. Measured with Ta alone, in other stacks: about +0.1 V from a cap of unknown dose (Sato et al., VLSI Symposium 2008). Measured with Y alone, in other stacks: −0.14 V for 0.1 nm of its oxide, and −0.22 V for 0.7 nm (Zheng et al., IEEE Transactions on Electron Devices, 2022).", "limits": "There is no silicon channel, gate metal or fixed charge, and the layer was put at the interface by hand. The potentials have no explicit long-range electrostatics. PET-MAD's energies favour large dipoles more than r²SCAN's do, so it probably exaggerates differences between layers. The slab's free faces can set its gap. The melt's height is fixed by an assumed volume for each oxide, which the added thickness mostly repeats.", "note": "This is one small glass. Its step scatters from glass to glass by 0.6 to 1.2 V, depending on the layer, so only the mean of many is a prediction. A state's shares are as the DFT code divides it among the atoms, and another division would give other shares.", "zero_of_the_shifts": "The blank only adds HfO₂ to HfO₂, which should shift nothing, yet its vacuum step lies 0.21 ± 0.05 V from that of the stack with no layer, for an unknown cause. So the zero of these shifts is unsure by about that much, and those from the blank were mostly more negative than the measured ones. This layer's mean shift is negative from the blank and positive from the stack with no layer, so the calculation doesn't show which way it moves a threshold.", "threshold_shift_of_all_cells_V": {"mean": -0.13, "standard_error": 0.082, "cells": 127, "mean_from_the_stack_with_no_layer": 0.084}, "r2SCAN": {"vacuum_step_hafnia_less_silica_eV": -1.482, "slab_gap_eV": 4.137, "highest_filled_state_shares": {"O": 0.95, "Si": 0.0, "Hf": 0.04, "Y": 0.0, "Ta": 0.0}, "lowest_empty_state_shares": {"O": 0.33, "Si": 0.01, "Hf": 0.09, "Y": 0.02, "Ta": 0.55}, "threshold_shift_V": -0.834, "largest_force_left_eV_per_angstrom": 0.1, "dopants": {"Ta": {"effective_coordination_number": 5.24, "oxygen_bond_angstrom": 1.965, "share_of_its_oxygens_on_Si": 0.36, "share_of_its_oxygens_on_Hf": 0.64}, "Y": {"effective_coordination_number": 5.43, "oxygen_bond_angstrom": 2.261, "share_of_its_oxygens_on_Si": 0.08, "share_of_its_oxygens_on_Hf": 0.92}}, "Si_O_Si_bridges": 44, "oxygens_on_one_Si": 8, "O_O_bonds": 0}, "structure_from_the_learned_potentials": {"cell_angstrom": [10.5, 10.5, 28.0], "elements": "O O Si O Si O O O O O Si Si O O O O O O O Si O O Si O O O O O Si O O O O Si O Si O Si O O Si O O O Si O O O Si O Si Si Si Si Si O O O O O O O O O Si Si Si Si O Si O Si Hf O O O Hf Hf O O O O O O Hf Hf O O O O O O O O O O O O O O O Hf Hf O O Hf Hf O O Hf Hf O O O Hf O O Hf Hf Hf O Hf O O O O O Hf O O Hf Hf O Hf O O O O Hf Hf O O Hf Hf O Y O O O Y O O Ta O O Ta", "tags": "000100110111100000111011001101010000010101100100101111111100111110000000112212212121222121111221222222112111122221221122112121122211211112121112111111111111", "positions_angstrom": [[3.497, 2.172, 6.25], [4.709, 10.22, 8.577], [0.591, 2.062, 8.612], [7.45, 2.575, 9.277], [2.102, 1.363, 6.26], [1.678, 7.81, 5.152], [0.861, 2.284, 10.178], [3.124, 3.429, 11.379], [9.574, 1.588, 8.268], [8.533, 0.441, 10.516], [6.98, 4.036, 9.745], [9.499, 5.238, 11.453], [5.68, 4.053, 10.722], [1.025, 2.388, 5.595], [9.637, 4.157, 6.343], [4.038, 8.484, 5.804], [7.383, 0.137, 8.219], [5.687, 0.768, 6.41], [4.586, 7.797, 10.911], [4.218, 4.618, 11.155], [10.268, 6.037, 10.258], [10.448, 8.305, 8.885], [4.573, 1.034, 9.538], [8.24, 4.531, 10.676], [1.365, 6.654, 7.533], [8.922, 6.267, 7.964], [8.176, 7.594, 10.23], [2.293, 7.808, 9.81], [2.509, 8.99, 5.91], [8.78, 8.954, 12.426], [2.26, 10.498, 5.385], [3.103, 1.071, 10.133], [4.19, 7.248, 8.181], [8.236, 1.189, 9.087], [9.948, 6.637, 5.617], [6.011, 10.142, 7.551], [7.526, 5.428, 5.923], [3.743, 7.107, 9.719], [5.747, 3.474, 6.325], [4.34, 1.407, 13.019], [4.978, 2.168, 6.865], [8.863, 6.354, 12.469], [0.015, 4.396, 12.403], [4.911, 2.234, 8.508], [9.001, 5.64, 6.472], [6.52, 7.453, 12.487], [5.216, 6.1, 6.285], [1.629, 1.094, 7.809], [0.286, 4.117, 14.02], [0.963, 3.523, 7.972], [4.892, 7.262, 12.432], [9.436, 7.069, 9.286], [5.775, 1.271, 12.365], [2.226, 2.08, 11.039], [8.008, 7.594, 11.875], [3.632, 5.516, 9.951], [4.453, 5.657, 12.418], [1.754, 1.307, 12.343], [6.573, 4.87, 8.378], [2.074, 9.091, 7.463], [6.752, 10.464, 12.554], [5.619, 1.216, 10.747], [9.148, 0.989, 13.029], [6.737, 2.419, 13.087], [8.324, 0.009, 12.064], [6.244, 4.941, 6.771], [4.938, 7.596, 6.813], [1.471, 7.997, 8.458], [6.199, 8.6, 7.085], [1.042, 6.544, 5.934], [1.518, 5.007, 5.65], [0.704, 3.779, 6.37], [8.21, 1.054, 17.34], [1.54, 3.155, 14.337], [6.35, 6.45, 21.032], [9.85, 3.926, 20.843], [6.396, 3.783, 18.734], [8.1, 5.334, 21.325], [8.096, 9.213, 22.778], [3.635, 8.124, 16.744], [6.35, 3.925, 20.841], [6.315, 0.078, 17.315], [2.85, 6.449, 21.034], [9.558, 7.675, 16.672], [4.599, 5.335, 21.324], [1.098, 0.087, 21.31], [8.103, 6.774, 22.845], [1.34, 7.886, 15.404], [9.849, 1.206, 21.024], [10.064, 10.241, 17.174], [4.502, 4.974, 19.135], [9.886, 5.25, 17.267], [4.656, 7.798, 19.038], [4.597, 9.214, 22.782], [4.6, 6.774, 22.848], [8.21, 7.791, 19.018], [6.347, 9.177, 20.829], [4.598, 3.96, 22.794], [9.85, 6.452, 21.023], [4.598, 1.518, 22.839], [9.85, 9.18, 20.827], [6.35, 7.924, 22.415], [2.623, 1.509, 14.062], [0.528, 5.464, 14.905], [2.85, 9.175, 20.828], [3.104, 9.034, 15.113], [9.877, 3.758, 18.728], [6.543, 7.688, 17.124], [2.684, 2.369, 17.168], [1.098, 5.334, 21.323], [9.85, 7.922, 22.41], [1.1, 3.961, 22.795], [1.099, 1.518, 22.841], [6.54, 5.073, 17.2], [2.85, 7.923, 22.415], [2.849, 1.201, 21.023], [8.169, 5.104, 19.209], [2.913, 8.84, 18.705], [9.85, 2.668, 22.423], [6.349, 2.667, 22.421], [1.087, 5.005, 19.227], [1.103, 1.177, 17.757], [8.098, 3.96, 22.797], [8.008, 2.588, 18.742], [2.848, 3.925, 20.84], [4.504, 10.327, 19.099], [8.198, 10.307, 19.077], [4.598, 0.085, 21.309], [1.095, 6.773, 22.845], [6.349, 1.202, 21.027], [4.404, 0.916, 17.302], [2.702, 3.898, 18.669], [8.099, 1.518, 22.843], [9.934, 8.877, 18.689], [1.054, 10.222, 19.258], [2.618, 10.3, 17.323], [8.5, 0.401, 15.347], [1.098, 9.213, 22.781], [8.1, 6.418, 17.567], [8.099, 0.088, 21.31], [4.03, 0.376, 15.33], [4.925, 2.557, 18.306], [6.374, 9.014, 18.676], [2.849, 2.667, 22.419], [9.981, 2.3, 17.227], [4.724, 6.378, 17.382], [1.112, 2.546, 19.184], [9.361, 3.439, 14.484], [7.232, 2.398, 16.033], [10.085, 9.374, 15.088], [4.116, 8.053, 13.63], [1.16, 7.732, 18.26], [8.094, 2.069, 14.396], [2.493, 5.443, 17.092], [1.528, 10.391, 14.667], [0.877, 6.394, 16.568]]}, "structure_after_r2SCAN": {"cell_angstrom": [10.5, 10.5, 28.0], "elements": "O O Si O Si O O O O O Si Si O O O O O O O Si O O Si O O O O O Si O O O O Si O Si O Si O O Si O O O Si O O O Si O Si Si Si Si Si O O O O O O O O O Si Si Si Si O Si O Si Hf O O O Hf Hf O O O O O O Hf Hf O O O O O O O O O O O O O O O Hf Hf O O Hf Hf O O Hf Hf O O O Hf O O Hf Hf Hf O Hf O O O O O Hf O O Hf Hf O Hf O O O O Hf Hf O O Hf Hf O Y O O O Y O O Ta O O Ta", "tags": "000100110111100000111011001101010000010101100100101111111100111110000000112212212121222121111221222222112111122221221122112121122211211112121112111111111111", "positions_angstrom": [[3.497, 2.172, 6.25], [4.709, 10.22, 8.577], [0.591, 2.062, 8.612], [7.466, 2.567, 9.326], [2.102, 1.363, 6.26], [1.678, 7.81, 5.152], [0.85, 2.174, 10.197], [3.042, 3.369, 11.351], [9.574, 1.588, 8.268], [8.502, 0.346, 10.456], [6.928, 4.02, 9.733], [9.475, 5.189, 11.374], [5.596, 3.939, 10.646], [1.025, 2.388, 5.595], [9.637, 4.157, 6.343], [4.038, 8.484, 5.804], [7.383, 0.137, 8.219], [5.687, 0.768, 6.41], [4.705, 7.661, 10.792], [4.151, 4.522, 11.098], [10.273, 5.978, 10.196], [10.448, 8.305, 8.885], [4.582, 1.028, 9.541], [8.122, 4.625, 10.664], [1.365, 6.654, 7.533], [8.922, 6.267, 7.964], [8.214, 7.594, 10.215], [2.301, 7.79, 9.81], [2.509, 8.99, 5.91], [8.78, 8.954, 12.418], [2.26, 10.498, 5.385], [3.109, 1.027, 10.105], [4.19, 7.248, 8.181], [8.236, 1.189, 9.087], [9.948, 6.637, 5.617], [6.011, 10.142, 7.551], [7.526, 5.428, 5.923], [3.724, 7.037, 9.684], [5.747, 3.474, 6.325], [4.476, 1.753, 13.124], [4.978, 2.168, 6.865], [8.988, 6.359, 12.431], [-0.099, 4.165, 12.204], [4.911, 2.234, 8.508], [9.001, 5.64, 6.472], [6.593, 7.348, 12.444], [5.216, 6.1, 6.285], [1.629, 1.094, 7.809], [0.27, 3.921, 13.792], [0.963, 3.523, 7.972], [4.979, 7.118, 12.299], [9.456, 7.056, 9.266], [5.834, 1.414, 12.378], [2.215, 1.96, 11.069], [8.069, 7.56, 11.843], [3.554, 5.454, 9.922], [4.505, 5.536, 12.351], [1.926, 1.1, 12.376], [6.573, 4.87, 8.378], [2.074, 9.091, 7.463], [6.821, 10.596, 12.65], [5.604, 1.172, 10.783], [9.259, 1.07, 12.807], [6.897, 2.538, 12.988], [8.349, 0.02, 12.017], [6.244, 4.941, 6.771], [4.938, 7.596, 6.813], [1.471, 7.997, 8.458], [6.199, 8.6, 7.085], [1.042, 6.544, 5.934], [1.518, 5.007, 5.65], [0.704, 3.779, 6.37], [8.422, 0.505, 17.025], [1.501, 2.983, 14.15], [6.615, 5.813, 20.55], [10.115, 3.29, 20.36], [6.649, 3.173, 18.192], [8.364, 4.698, 20.842], [8.36, 8.577, 22.296], [3.8, 7.552, 16.317], [6.614, 3.288, 20.358], [6.582, -0.535, 16.873], [3.114, 5.812, 20.551], [9.759, 7.197, 16.317], [4.864, 4.698, 20.842], [1.363, -0.55, 20.828], [8.367, 6.138, 22.362], [1.45, 7.637, 15.078], [10.113, 0.569, 20.542], [10.194, 9.713, 16.781], [4.77, 4.414, 18.623], [10.203, 4.769, 16.859], [4.91, 7.181, 18.565], [4.862, 8.578, 22.3], [4.864, 6.137, 22.365], [8.422, 7.17, 18.602], [6.611, 8.541, 20.346], [4.862, 3.324, 22.311], [10.114, 5.815, 20.54], [4.862, 0.882, 22.356], [10.114, 8.544, 20.344], [6.615, 7.287, 21.932], [2.759, 1.428, 14.148], [0.616, 5.352, 14.457], [3.114, 8.538, 20.346], [3.172, 8.756, 14.917], [10.175, 3.195, 18.257], [6.785, 7.119, 16.648], [2.908, 1.854, 16.396], [1.363, 4.698, 20.841], [10.114, 7.286, 21.927], [1.365, 3.324, 22.313], [1.363, 0.881, 22.358], [6.784, 4.522, 16.717], [3.114, 7.287, 21.933], [3.113, 0.565, 20.54], [8.411, 4.486, 18.705], [3.198, 8.254, 18.277], [10.114, 2.031, 21.94], [6.613, 2.03, 21.938], [1.373, 4.393, 18.768], [1.332, 0.562, 17.116], [8.362, 3.324, 22.314], [8.264, 1.984, 18.421], [3.112, 3.288, 20.357], [4.812, 9.714, 18.651], [8.424, 9.682, 18.656], [4.862, -0.551, 20.826], [1.359, 6.137, 22.362], [6.613, 0.565, 20.544], [4.761, 0.378, 16.87], [2.991, 3.314, 18.12], [8.363, 0.882, 22.36], [10.144, 8.305, 18.248], [1.292, 9.662, 18.736], [2.989, 9.771, 16.94], [8.683, 0.136, 14.996], [1.362, 8.576, 22.298], [8.34, 5.849, 17.114], [8.363, -0.548, 20.827], [4.278, -0.022, 14.927], [4.994, 2.028, 17.939], [6.613, 8.382, 18.229], [3.114, 2.031, 21.936], [10.169, 1.766, 16.78], [4.962, 5.81, 16.85], [1.467, 1.946, 18.542], [9.36, 3.35, 14.436], [7.231, 1.952, 15.944], [10.186, 9.002, 14.708], [4.151, 7.917, 13.407], [1.403, 7.18, 17.867], [8.182, 1.913, 14.266], [2.695, 4.915, 16.6], [1.568, 10.311, 14.805], [1.115, 5.998, 16.188]]}, "run_times": ["melt and quench of 2 cells with the learned potential PET-MAD, 64 runs (156 atoms): 2,221 to 5,518 s each on 4 vCPUs (AMD EPYC, Intel Xeon).", "r²SCAN relaxation, 127 runs (156 atoms): 96 to 543 s each on 16 vCPUs (AMD EPYC, Intel Xeon).", "HSE06 single point, 4 runs (156 atoms): 345 to 803 s each on 16 vCPUs (AMD EPYC, Intel Xeon)."]}